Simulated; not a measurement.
{"guest": "F", "face": "Ru(10-15)", "about": "F in place of Ru, from the face inwards. That bears on whether it gathers at the face of a growing film of Ru, or is buried in it. The face was cut from the crystal with a = 2.71, c = 4.28 Å. It has narrow (0001) terraces, between steps of both close-packed sorts.", "method": "Plane-wave PAW DFT in VASP 6.6.1, with its usual datasets at 450 eV. rev-vdW-DF2 made the structures, from the proposals of the learned potential PET-MAD. RPBE, BEEF-vdW and r²SCAN+rVV10 are single points on those, with all lengths scaled to each one's own lattice. The face is an ideal one, in a small cell with no other defect, and energies are electronic unless they say otherwise. The slab is Ru78, 9.6 Å thick with its lowest 21 atoms held, in a cell of 1.01 nm² by 23.3 Å. Its k-mesh is 2×3 shifted for structures and 3×4 shifted for energies, which are extrapolated from a Gaussian smearing of 0.2 eV, and have a dipole correction. The slab's runs have no spin, and each state was tested for a magnet from one start in rev-vdW-DF2. Against rev-vdW-DF2's, lengths are +0.9% in RPBE, +0.8% in BEEF-vdW, -0.3% in r²SCAN+rVV10. The guest is counted from HF less ½ H2, in the gas, and the atom that it replaces from solid Ru.", "search": "One Ru atom was replaced in each of 4 of its planes. At each site, PET-MAD relaxed 32 starts up to 1.5 Å off the site, and DFT the lowest one or two that stayed within 2.4 Å of it and left the other atoms on theirs. Any structure in which whole planes of the film had slid was set aside, even if lower, since these values are for the unfaulted film. The guest may be lower between the atoms, on top of the face, or where a neighbour has filled the site, none of which is sought here, and nor is any barrier.", "known_errors": ["Our check against measurements, mostly quoted ones, had only lone atoms in pure metals, with no halogen and only two on a lattice site. It added the interstitials' zero-point energies. For the deepest H's energy against the enthalpy of solution in the bulk, in 14 cases (H), rev-vdW-DF2 was off by a mean 0.11 eV (24% of their mean size), and by 21% in the changes between them, which met our mark. The first figure is 42% in RPBE, 52% in BEEF-vdW and 23% in r²SCAN+rVV10. For the face's state against the deepest, beside the enthalpy of segregation, in 15 cases (C, S, Si and H), rev-vdW-DF2 was off by a mean 0.29 eV (23% of their mean size), and by 56% in the changes between them, which missed our mark. The first figure is 25% in RPBE, 25% in BEEF-vdW and 30% in r²SCAN+rVV10. Those on a lattice site were off by 0.70 eV (50%) and 0.75 eV (79%), against measurements that we had marked beforehand as weak.", "In random samples, the differences between a case's states and tops moved by a mean 0.01 eV (1% of their mean size) and at most 0.10 eV, in 174 cases, with two more k-points each way in rev-vdW-DF2. Lone atoms' formation energies then moved by a mean 0.01 eV (1% of their mean size) and at most 0.14 eV, in 171 cases. The Bader charges' grid wasn't tested.", "Our DFT code, a second code with its own datasets, differed on the energies between states and tops by a mean 0.02 eV (1% of their mean size) and at most 0.14 eV, in 122 cases, and in r²SCAN+rVV10 by a mean 0.02 eV (1% of their mean size) and at most 0.15 eV, in 122 cases. It didn't repeat the formation energies.", "On lattice sites, a larger slab moved those differences in rev-vdW-DF2 by a mean 0.11 eV (13% of their mean size) and at most 0.53 eV, in 18 cases, and the formation energies by a mean 0.09 eV (5% of their mean size) and at most 0.59 eV, in 20 cases.", "Between the atoms, a larger slab moved those differences in rev-vdW-DF2 by a mean 0.08 eV (4% of their mean size) and at most 0.37 eV, in 9 cases, and the formation energies by a mean 0.05 eV (4% of their mean size) and at most 0.20 eV, in 9 cases.", "With three times the starts, on the same potential, 1 of 119 states and 1 of 15 tops were new or over 0.05 eV lower."], "sites": [{"site_under_the_outermost_atoms_Å": 0.0, "the_guest_lies": "beside or over the vacancy, rather than in it", "formation_energy_eV": {"rev-vdW-DF2": -0.32, "RPBE": -0.1, "BEEF-vdW": -0.33, "r²SCAN+rVV10": -0.44, "range": "0.34 eV, 114% of their mean size", "signs": "agree"}, "energy_over_that_at_3.9_Å_eV": {"rev-vdW-DF2": -4.75, "RPBE": -4.76, "BEEF-vdW": -4.67, "r²SCAN+rVV10": -4.83, "range": "0.16 eV, 3% of their mean size", "signs": "agree"}, "in_rev-vdW-DF2": {"move_off_the_site_Å": 2.09, "height_over_the_clean_face's_outermost_atoms_Å": 1.16, "nearest_neighbours_Å": {"Ru": [2.06, 2.2]}, "bader_charge_e": -0.64, "largest_move_of_a_film_atom_Å": 0.11, "it_and_its_neighbours_Å": "F 0.00 0.00 1.16; Ru -1.13 1.26 -0.01; Ru 1.13 0.08 -0.72"}}, {"site_under_the_outermost_atoms_Å": 0.8, "the_guest_lies": "beside or over the vacancy, rather than in it", "formation_energy_eV": {"rev-vdW-DF2": 1.12, "RPBE": 1.28, "BEEF-vdW": 1.01, "r²SCAN+rVV10": 1.05, "range": "0.27 eV, 24% of their mean size", "signs": "agree"}, "energy_over_that_at_3.9_Å_eV": {"rev-vdW-DF2": -3.31, "RPBE": -3.38, "BEEF-vdW": -3.33, "r²SCAN+rVV10": -3.34, "range": "0.07 eV, 2% of their mean size", "signs": "agree"}, "in_rev-vdW-DF2": {"move_off_the_site_Å": 2.17, "height_over_the_clean_face's_outermost_atoms_Å": 0.4, "nearest_neighbours_Å": {"Ru": [2.1, 2.16]}, "bader_charge_e": -0.65, "largest_move_of_a_film_atom_Å": 0.09, "it_and_its_neighbours_Å": "F 0.00 0.00 0.40; Ru -1.30 1.19 -0.73; Ru 1.07 0.07 -1.48"}}, {"site_under_the_outermost_atoms_Å": 2.3, "the_guest_lies": "in the site", "formation_energy_eV": {"rev-vdW-DF2": 3.93, "RPBE": 4.24, "BEEF-vdW": 3.9, "r²SCAN+rVV10": 3.82, "range": "0.42 eV, 11% of their mean size", "signs": "agree"}, "energy_over_that_at_3.9_Å_eV": {"rev-vdW-DF2": -0.5, "RPBE": -0.41, "BEEF-vdW": -0.44, "r²SCAN+rVV10": -0.58, "range": "0.17 eV, 35% of their mean size", "signs": "agree"}, "in_rev-vdW-DF2": {"move_off_the_site_Å": 0.74, "height_over_the_clean_face's_outermost_atoms_Å": -2.98, "nearest_neighbours_Å": {"Ru": [2.14, 2.14, 2.21]}, "bader_charge_e": -0.66, "largest_move_of_a_film_atom_Å": 0.16, "it_and_its_neighbours_Å": "F 0.00 0.00 -2.98; Ru -1.07 -1.53 -4.03; Ru -1.38 1.27 -4.03; Ru 1.06 0.12 -4.92"}}, {"site_under_the_outermost_atoms_Å": 3.9, "the_guest_lies": "in the site", "formation_energy_eV": {"rev-vdW-DF2": 4.42, "RPBE": 4.66, "BEEF-vdW": 4.34, "r²SCAN+rVV10": 4.39, "range": "0.32 eV, 7% of their mean size", "signs": "agree"}, "in_rev-vdW-DF2": {"move_off_the_site_Å": 0.64, "height_over_the_clean_face's_outermost_atoms_Å": -4.06, "nearest_neighbours_Å": {"Ru": [2.24, 2.26, 2.5, 2.55, 2.62]}, "bader_charge_e": -0.69, "largest_move_of_a_film_atom_Å": 0.14, "it_and_its_neighbours_Å": "F 0.00 0.00 -4.06; Ru 1.89 1.00 -4.69; Ru -0.54 2.18 -3.87; Ru -1.83 0.60 -5.64; Ru 0.51 -0.53 -6.50; Ru 2.00 -0.36 -2.40"}}], "doubts": ["Some of these results are doubtful; see the notes after them."], "notes_on_the_results": {"doubts": ["The state at 0.8 Å isn't the lowest that was found. A structure with the guest over 2.4 Å from the site lies 0.59 eV lower, in rev-vdW-DF2 on the structures' mesh, and such structures weren't sought for themselves.", "The state at 2.3 Å isn't the lowest that was found. A structure with the guest over 2.4 Å from the site lies 2.53 eV lower, in rev-vdW-DF2 on the structures' mesh, and such structures weren't sought for themselves."]}, "run_times": ["rev-vdW-DF2 single points on a crystal at several volumes in VASP (2 atoms): 370 s on 16 vCPUs (AMD EPYC).", "RPBE single points on a crystal at several volumes in VASP (2 atoms): 45 s on 16 vCPUs (AMD EPYC).", "BEEF-vdW single points on a crystal at several volumes in VASP (2 atoms): 384 s on 16 vCPUs (AMD EPYC).", "r²SCAN+rVV10 single points on a crystal at several volumes in VASP (2 atoms): 132 s on 16 vCPUs (AMD EPYC).", "a search with the learned potential PET-MAD, 5 runs (78 atoms): 61 to 73 s each on 16 vCPUs (AMD EPYC, Intel Xeon).", "rev-vdW-DF2 relaxation of a slab in VASP, with the learned potential PET-MAD choosing the steps, 12 runs (78 atoms): 1,237 to 3,263 s each on 16 vCPUs (AMD EPYC, Intel Xeon).", "rev-vdW-DF2 single point on a slab in VASP, with Bader's charges by critic2, 7 runs (78 atoms): 1,080 to 2,344 s each on 16 vCPUs (AMD EPYC).", "RPBE, BEEF-vdW and r²SCAN+rVV10 single points on a slab in VASP, 5 runs (78 atoms): 5,893 to 14,608 s each on 16 vCPUs (AMD EPYC, Intel Xeon).", "rev-vdW-DF2 test for spin in VASP, 5 runs (78 atoms): 2,540 to 3,844 s each on 16 vCPUs (AMD EPYC, Intel Xeon).", "rev-vdW-DF2 relaxation of a molecule, and its single points in four functionals, in VASP, 2 runs (2 atoms): 132 to 278 s each on 16 vCPUs (AMD EPYC, Intel Xeon)."]}